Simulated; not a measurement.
{"formula": "La2Ni4GaAs3", "space_group": "P-4m2", "property": "electric field gradients and quadrupole couplings", "method": {"name": "r²SCAN", "program": "our DFT code", "known_error": "In our tests on 74 crystals, 83 quadrupole couplings of various elements lay typically 10% from the measured ones, and within 25% four times in five, though small ones can be far off."}, "notes": ["The gradients are for atoms at rest. Vzz is the tensor's principal value of largest size. A coupling is the size of eQVzz/h, for the isotope's tabulated quadrupole moment Q (Stone, IAEA, INDC(NDS)-0833, 2021). A site's number counts its element's sites in the structure's order."], "caution": "Some of these results are doubtful; see the notes after them.", "structure": {"cell": {"a": 4.173, "c": 9.714}, "sites": [["La", "2g", 0, 0.5, 0.245], ["Ni", "1a", 0, 0, 0], ["Ni", "1b", 0.5, 0.5, 0], ["Ni", "2g", 0, 0.5, 0.6242], ["Ga", "1c", 0.5, 0.5, 0.5], ["As", "1d", 0, 0, 0.5], ["As", "2g", 0, 0.5, 0.8719]], "relaxed_in": "r²SCAN", "starting_structure": "a calculated one from the Alexandria database"}, "values": {"sites": {"La": {"Vzz_1e21_V_per_m2": -4.84, "asymmetry": 0.43, "isotope": "139La", "quadrupole_coupling_size_MHz": 24.1, "highest_NQR_line_MHz": 5.07}, "Ni1": {"Vzz_1e21_V_per_m2": 1.45, "asymmetry": 0.0, "isotope": "61Ni", "quadrupole_coupling_size_MHz": 5.67, "highest_NQR_line_MHz": 2.83}, "Ni2": {"Vzz_1e21_V_per_m2": 0.12, "asymmetry": 0.0, "isotope": "61Ni", "quadrupole_coupling_size_MHz": 0.462, "highest_NQR_line_MHz": 0.231}, "Ni3": {"Vzz_1e21_V_per_m2": -2.05, "asymmetry": 0.0, "isotope": "61Ni", "quadrupole_coupling_size_MHz": 8.03, "highest_NQR_line_MHz": 4.02}, "Ga": {"Vzz_1e21_V_per_m2": -8.98, "asymmetry": 0.0, "isotope": "69Ga", "quadrupole_coupling_size_MHz": 37.1, "highest_NQR_line_MHz": 18.6}, "As1": {"Vzz_1e21_V_per_m2": -10.8, "asymmetry": 0.0, "Vzz_axis": "along c", "isotope": "75As", "quadrupole_coupling_size_MHz": 81.0, "highest_NQR_line_MHz": 40.5}, "As2": {"Vzz_1e21_V_per_m2": 3.14, "asymmetry": 0.57, "Vzz_axis": "along c (towards a neighbouring Ni)", "isotope": "75As", "quadrupole_coupling_size_MHz": 23.6, "highest_NQR_line_MHz": 12.4}}}, "ground_state": {"method": "r²SCAN", "program": "our DFT code", "energy_above_hull_meV_per_atom": 50, "magnetic_order": "none"}, "notes_on_the_results": {"notes": ["By Löwdin's projections, As1's p orbital along the axis of Vzz holds 1.33 electrons, and the two across it 1.16 each on average; As2's p orbital along the axis of Vzz holds 1.27 electrons, and the two across it 1.30 each on average. These counts move charge from anions to cations, so they compare only between sites with like neighbours, and to about 0.03 electron. In our tests an imbalance of under 0.2 electron followed the gradient poorly.", "The gradient at Ni1, Ni2 and Ni3 is less sure than the known error says. In our repeats of gradients over 0.3 × 10²¹ V/m² that passed our other checks, our DFT code's and VASP's sizes differed by over a quarter at 17 of 48 sites of Ni and 12 of 44 of Ir, against 4% of all others.", "At La, Ni1, Ni2, Ni3 and Ga, a coarser mesh of k-points may change the gradient by up to a quarter, or by 0.04 × 10²¹ V/m² where it is small."]}, "run_times": {"this_property": ["Our DFT code, r²SCAN single point with electric field gradients, 2 runs (10 atoms): 32 s (1,152 k-points) and 47 s (2,352 k-points) on 16 vCPUs (AMD EPYC).", "Our DFT code, r²SCAN single point (10 atoms, 576 k-points): 76 s on 4 vCPUs (AMD EPYC).", "Together these used 26 vCPU-minutes."]}}